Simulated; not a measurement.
{"formula": "Ba2ICl3", "space_group": "P-4m2", "property": "spin–orbit splittings at the band edges", "method": {"name": "r²SCAN with spin–orbit coupling", "program": "dft", "known_error": "In our tests on 11 semiconductors with no atom heavier than tellurium, r²SCAN's split-off energies were typically 5% under the measured ones (in Carrier and Wei, arXiv:cond-mat/0403409), while its gaps are usually too narrow, and its spin splittings have had only one test against measurement (Sakano et al., arXiv:1205.3005)."}, "notes": ["The bands, and so the gap, were made self-consistent with spin–orbit coupling, with no atom moved.", "The remaining notes are on the crystal's structure and ground state.", "The gap of a halide in r²SCAN+rVV10 is typically 25 to 35% too narrow, by our tests.", "With spin–orbit coupling a gap in r²SCAN+rVV10 is usually too narrow, so it needn't be nearer the real one than the gap without."], "caution": "Some of these results are doubtful; see the notes after them.", "structure": {"cell": {"a": 5.344, "c": 7.579}, "sites": [["Ba", "2g", 0, 0.5, 0.2703], ["I", "1a", 0, 0, 0], ["Cl", "1b", 0.5, 0.5, 0], ["Cl", "1c", 0.5, 0.5, 0.5], ["Cl", "1d", 0, 0, 0.5]], "relaxed_in": "r²SCAN+rVV10", "starting_structure": "a calculated one from the Open Quantum Materials Database"}, "values": {"r²SCAN_gap_without_the_coupling_eV": 4.82, "r²SCAN_gap_with_the_coupling_eV": 4.64, "valence_top_at": "M", "conduction_bottom_at": "M", "valence_spin_splitting_meV": 0, "valence_spin_splitting_coefficient_α_eV_Å": "under 0.05", "conduction_spin_splitting_meV": 0, "conduction_spin_splitting_coefficient_α_eV_Å": "under 0.05"}, "ground_state": {"method": "r²SCAN+rVV10", "program": "dft", "energy_above_hull_meV_per_atom": 106, "magnetic_order": "none"}, "notes_on_the_results": {"notes": ["Without the coupling, the valence edge at M has three levels within 591 meV. With it, the second pair of levels there lies 198 meV lower than the first, and the third 903 meV lower. The closest fit to one threefold level has a split-off energy of 568 meV. That doesn't count as a value, since levels so far apart may be unrelated, and fit by chance.", "Without the coupling, the conduction edge isn't a threefold level that lies clear of the other bands, so it gets no split-off energy.", "Spins at the valence edge: the band's two branches lie within 1 meV of each other. Near M they have no splitting that is linear in k, or one with a coefficient under 0.05 eV Å.", "Spins at the conduction edge: the band's two branches lie within 1 meV of each other. Near M they have no splitting that is linear in k, or one with a coefficient under 0.05 eV Å. The fit gives about 0.030, which is too small to be resolved here."]}, "run_times": {"this_property": ["r²SCAN single point, 2 runs (6 atoms): 7 s (36 k-points) and 11 s (245 k-points) on 4 vCPUs (Intel Xeon).", "r²SCAN single point with band energies, 2 runs (6 atoms, 36 k-points): 10 s (bands at 6 k-points) and 18 s (bands at 40 k-points) on 4 vCPUs (Intel Xeon).", "r²SCAN+SOC single point with band energies (6 atoms, 36 k-points, with a search for the band edges over many further k-points): 27 s on 16 vCPUs (Intel Xeon).", "Together these used 10 vCPU-minutes."]}}